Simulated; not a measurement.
{"formula": "MgAl2O4", "space_group": "Fd-3m", "property": "the gap in a hybrid whose share of exact exchange follows the crystal's screening", "method": {"name": "a dielectric-dependent hybrid, starting from the crystal as relaxed in r²SCAN", "program": "dft", "run_in": "DD-r²SCANH", "in_general": "DD-r²SCANH is r²SCAN with a share 1/ε∞ of exact exchange at every range. Elements beyond Ni bring spin–orbit coupling, except beside some lanthanides. Zero-point motion, narrowing wide gaps by up to 1 eV, is omitted. Allowing for both, over 39 solids (Riemelmoser et al., 2026, Nat. Commun. 17, 8323) its mean error was 0.1 eV for gaps under 4.5 eV and 0.4 above. HSE06 rivals it only below 2 eV. The DFT code gives the permittivity and the levels, and our own scripts find the band edges among them.", "caveats": ["This hybrid has no fitted number, but its authors chose r²SCAN as its base by agreement with measured band gaps, and this crystal may have been among those compared."]}, "notes": ["The DFT code calculated the crystal as relaxed in r²SCAN, with no atom moved, in the dielectric-dependent hybrid DD-r²SCANH, which here is r²SCAN with 34.5% exact exchange at every range.", "That share is the inverse of the electronic permittivity, which by perturbation theory in r²SCAN is 2.90."], "structure": {"origin_choice": 2, "cell": {"a": 8.084}, "sites": [["Mg", "8a", 0.125, 0.125, 0.125], ["Al", "16d", 0.5, 0.5, 0.5], ["O", "32e", 0.2636, 0.2636, 0.2636]], "relaxed_in": "r²SCAN", "starting_structure": "a measured one from the Crystallography Open Database"}, "values": {"band_gap_by_DD-r²SCANH_in_eV": 9.29, "excess_of_the_least_direct_gap_over_the_band_gap_by_DD-r²SCANH_in_eV": 0.01, "electronic_permittivity_by_r²SCAN": 2.9}, "notes_on_the_results": {"notes": ["Band gap in DD-r²SCANH, without spin–orbit coupling: 9.29 eV, indirect, from a point near k = (0.24, 0.24, 0.05) to Γ. At their nearest, the two edges' k-points lie 0.26 Å⁻¹ apart. The least direct gap is 9.30 eV, at Γ. Here k is in the reciprocal axes of the conventional cell."]}, "run_times": {"this_calculation": ["r²SCAN DFPT permittivity and Born charges with their ground state (14 atoms, 4×4×4 k-mesh, 4×4×4 k-mesh for the field's response in a reduced basis): 45 s on 4 vCPUs (Intel Xeon).", "r²SCAN-based global hybrid single point with band energies (14 atoms, 4×4×4 k-mesh, bands at 1 k-point): 29 s on 16 vCPUs (Intel Xeon).", "Together these used 11 vCPU-minutes."]}}